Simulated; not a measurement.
{"formula": "Y3VO5(OH)3", "space_group": "P2_1/m", "property": "surface energy and band edges", "of": {"face": "(0 0 1)", "termination": "2 O, with 3 H at 0.14 Å beneath it as cut"}, "method": {"name": "r²SCAN+U (U = 1 eV on V) on a slab, with HSE06 for the band edges that are marked so", "program": "dft", "known_error": "Magnets with a gap are untested, and on ten faces of other crystals ionisation energies were on average 0.8 eV too low in r²SCAN and 0.4 eV off in HSE06, and up to 1.7 and 1.1 too low. No slab in those tests had a U."}, "notes": ["The slab was started in the crystal's magnetic order, and no other was tried at the face.", "The band edges are the crystal's own, and leave out the face's states in the gap.", "The moments are sizes, for each element's outermost atoms, however deep those lie. Each is within a sphere whose radius is about 0.4 of its atom's shortest bond, so a change in that bond at the face changes the value by that alone.", "The cut breaks 14.0 Y–O (2.26 to 2.38 Å) bonds per nm², for the two new faces together.", "In the slab's middle, the orbitals that have a U started from the crystal's own filling. Near its faces they went on from a thinner slab's, which had started from that too. The free atoms were slightly shaken. The outer ions' other fillings weren't searched, and one may lie lower.", "The slab is bare and stoichiometric. A learned potential (PET-OMat) chose its cut and starting positions, from which r²SCAN+U relaxed it, with its middle held. A reconstruction may have been missed.", "The remaining notes are on the crystal's structure and ground state.", "r²SCAN+U can choose the wrong magnetic order, or give one to a crystal that really has none.", "A U can give moments to a compound with one d electron that really has none, as it does the metal SrVO₃, and VO₂, whose ions really pair."], "caution": "Some of these results are doubtful; see the notes after them.", "values": {"surface_energy_J_per_m2": 0.83, "ionisation_energy_eV": 3.79, "electron_affinity_eV": 1.84, "ionisation_energy_hse06_eV": 4.83, "electron_affinity_hse06_eV": 1.24, "gap_at_face_eV": 1.69, "filled_surface_states_above_valence_top_eV": 0.15, "empty_surface_states_below_conduction_bottom_eV": 0.11, "tensile_surface_stress_averaged_over_directions_N_per_m": 2.2, "outer_atoms_move_out_from_slab_middle_A": {"O": 0.22}, "moment_within_spheres_of_topmost_atoms_μB": {"V": 0.7}, "their_moment_within_spheres_in_the_crystal_μB": {"V": 0.72}}, "structure": {"cell": {"a": 5.538, "b": 10.292, "c": 5.908, "beta": 105.21}, "sites": [["Y", "2e", 0.229, 0.25, 0.2035], ["Y", "4f", 0.3145, 0.0394, 0.6949], ["V", "2e", 0.8125, 0.25, 0.5399], ["O", "2e", 0.4309, 0.25, 0.894], ["O", "2e", 0.9309, 0.25, 0.8361], ["O", "4f", 0.004, 0.6251, 0.5971], ["O", "4f", 0.2715, 0.02, 0.0639], ["O", "4f", 0.4589, 0.6303, 0.5395], ["H", "2e", 0.6104, 0.25, 0.9139], ["H", "4f", 0.1569, 0.5451, 0.0907]], "relaxed_in": "r²SCAN+U (U = 1 eV on V)", "starting_structure": "a calculated one from the Materials Project", "slab": {"atoms": 90, "thickness_A": 17.1, "surface_cell": {"a": 5.54, "b": 10.29, "gamma": 90.0}}}, "ground_state": {"method": "r²SCAN+U", "program": "dft", "energy_above_hull_meV_per_atom": 0, "magnetic_order": "ferromagnetic", "kind_of_order_is_decided_in_this_method": false}, "notes_on_the_results": {"notes": ["Relaxing moves H atoms by up to 2.1 Å, so the values are of a face that has rearranged, and may no longer end as it was cut.", "In HSE06 the crystal and the slab may have their open shells in different states, so its band edges are less sure.", "The remaining notes are on the crystal's structure and ground state.", "The magnetic order is undecided, since the lowest states are too close to rank with confidence.", "The gap depends on the order: in r²SCAN+U and on the same k-points, another state, with opposed spins and no net moment, has a gap that is 0.07 eV wider."]}, "run_times": {"this_property": ["The learned potential PET-OMat, first guess at the structure, which DFT may not use (30 atoms): 12 s on 4 vCPUs (AMD EPYC).", "The learned potential PET-OMat, screening and relaxations of candidate slabs, 4 runs: from 2.9 min (at most 96 atoms, 1 face) to 9.2 min (at most 200 atoms, 3 faces) on 16 vCPUs, summing to 26 min.", "r²SCAN+U relaxation in a fixed cell, 9 runs (spin-polarised): from 25 s (30 atoms, 36 k-points, 6 steps) to 9.3 min (150 atoms, 6 k-points, cell with vacuum, 7 steps) on 16 vCPUs, summing to 28 min.", "r²SCAN+U single point, 12 runs (spin-polarised): from 11 s (30 atoms, 36 k-points) to 2.3 min (150 atoms, 6 k-points, cell with vacuum) on 16 vCPUs, summing to 11 min.", "r²SCAN+U single point with band energies, 3 runs (spin-polarised, cell with vacuum): from 2.5 min (90 atoms, 8 k-points, bands at 22 k-points) to 8.8 min (150 atoms, 6 k-points, bands at 17 k-points) on 16 vCPUs, summing to 19 min.", "r²SCAN+U single point with band energies (30 atoms, 20 k-points, bands at 1 k-point, spin-polarised): 20 s on 4 vCPUs (AMD EPYC).", "HSE06 single point with band energies (30 atoms, 20 k-points, bands at 3 k-points, spin-polarised): 64 s on 16 vCPUs (Intel Xeon).", "HSE06 single point, 2 runs (90 atoms, spin-polarised, cell with vacuum): 38 min (2 k-points) and 2.1 h (4 k-points) on 32 vCPUs (Intel Xeon).", "HSE06 single point (60 atoms, 6 k-points, spin-polarised, cell with vacuum): 39 min on 16 vCPUs (AMD EPYC).", "Together these used 120 vCPU-hours.", "These runs were for 3 cuts of its faces together."]}}